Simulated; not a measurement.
{"formula": "CeHf3O8", "space_group": "P-1", "property": "point defect", "of": {"defect": "N on O's site", "site": ["O", "2i", 0.0119, 0.4838, 0.1216]}, "method": {"name": "HSE06 supercell at one k-point, with the atoms held where r²SCAN left them after a search in PBEsol, and corrected for its size", "program": "VASP 6.6.1, with our DFT code for the band gap and the permittivities, and pydefect 0.10.1 for the correction", "known_error": "Only two deep acceptors' levels were checked, which were 0.06 and 0.13 eV deeper than measured."}, "notes": ["Only the nearest neighbours are listed, so longer bonds may be left out.", "The remaining notes are on the crystal's structure and ground state.", "The gap in r²SCAN is typically 20 to 30% too narrow, by our tests."], "caution": "Some of these results are doubtful; see the notes after them.", "values": {"host_band_gap_eV": 3.92, "stable_charges": null, "transition_levels": [{"charges": "+3/+2", "above_valence_band_eV": 1.44, "below_conduction_band_eV": 2.48}, {"charges": "+2/-1", "above_valence_band_eV": null, "below_conduction_band_eV": null}]}, "structure": {"cell": {"a": 5.239, "b": 5.429, "c": 10.404, "alpha": 89.47, "beta": 88.98, "gamma": 82.34}, "sites": [["Ce", "2i", 0.2369, 0.2131, 0.2633], ["Hf", "2i", 0.2225, 0.7101, 0.4822], ["Hf", "2i", 0.2289, 0.2222, 0.7698], ["Hf", "2i", 0.2333, 0.7095, 0.9865], ["O", "2i", 0.0119, 0.4838, 0.1216], ["O", "2i", 0.0455, 0.9601, 0.1212], ["O", "2i", 0.0505, 0.465, 0.6238], ["O", "2i", 0.065, 0.9808, 0.6203], ["O", "2i", 0.4281, 0.9067, 0.8629], ["O", "2i", 0.4434, 0.8539, 0.3464], ["O", "2i", 0.4483, 0.3687, 0.4094], ["O", "2i", 0.4683, 0.3985, 0.8906]], "relaxed_in": "r²SCAN", "starting_structure": "an ordered model of a disordered alloy, made by putting other elements into a structure from the Materials Project or the Crystallography Open Database and relaxing it with the learned potential PET-OMat"}, "ground_state": {"method": "r²SCAN", "program": "our DFT code", "energy_above_hull_meV_per_atom": 62, "magnetic_order": "none"}, "notes_on_the_results": {"notes": ["Charges from +3 to −1 were calculated, in a supercell of 96 atoms whose images lie 10.9 Å apart. There, at one mean-value k-point, away from Γ, VASP relaxed 18 defect structures with PBEsol, and then, with r²SCAN, the best at each charge that the defect held. A relaxation stops, often at its first step in the second functional, once it is predicted to gain under 4 meV more in the first or 8 meV in the second, and that gain is counted. One that runs out of steps may have up to 50 meV left. The size correction (after Kumagai and Oba) uses a static permittivity of 20 to 31 by axis. Of three sites it is on the one that is lowest at a charge of −1, by 0.08 and 0.31 eV in PBEsol. Its other charges were started only there, and on another site its levels may differ. Of the eight sites that O has, only three were calculated.", "VASP then ran HSE06 on six of the defect's structures and on the perfect cell, with the atoms held. Those are the states that were stable in r²SCAN or might become so, and the hybrid hasn't tested any other charge. The valence-band top is the perfect cell's highest level, moved by r²SCAN's step from its k-point to the true top, and the gap of 3.9 eV is HSE06's by our DFT code. These values leave out spin–orbit coupling, which narrows the ground state's gap by 0.09 eV.", "The study in r²SCAN has these doubts. The closed shell at a charge of +1 came out unstable beside a stable open one, from whose structure it wasn't started. So a lower form or spin of it may have been missed, and its energy and levels aren't settled. That charge may be the lowest in mid-gap, so the energy there isn't settled. The hybrid ran only on its structures, so a level beside a charge of +1 isn't settled here either.", "As the Fermi level rises through the gap, the defect's charge seems to go from +3 to +2, then −1. (+3/+2) lies 1.44 eV above the valence-band top and 2.48 eV below the conduction-band bottom. (+2/−1) isn't settled, and came out 1.80 eV above the valence-band top and 2.12 eV below the conduction-band bottom. It takes more than one electron at once (negative U), and there the charge +1 lies 0.09 eV higher and 0 lies 0.35 eV higher.", "Counting from the valence-band top, the study from r²SCAN's energies, in the same gap, has (+3/+2) at 1.37 eV; (+2/−1) at 1.75 eV. Not all of that study's levels are settled.", "At a charge of −1, it has 3 Hf at 2.10 to 2.17 Å, 1 Ce at 2.22 Å and 2 O at 2.57 to 2.60 Å, where O had 3 Hf at 2.11 to 2.26 Å, 1 Ce at 2.30 Å and 2 O at 2.53 Å. At a charge of +2, with one unpaired electron and 63% of the atoms' spin on one N, it has 2 O at 1.38 to 2.62 Å and 2 Hf at 2.17 Å, where O had 3 Hf at 2.11 to 2.26 Å, 1 Ce at 2.30 Å and 2 O at 2.53 Å (of which 1 Ce is now 3.08 Å away and 1 Hf is now 3.24 Å away), and lies 1.3 Å off the site. At a charge of +3, it has 2 O at 1.26 to 2.56 Å and 2 Hf at 2.19 to 2.31 Å, where O had 3 Hf at 2.11 to 2.26 Å, 1 Ce at 2.30 Å and 2 O at 2.53 Å (of which 1 Ce is now 3.30 Å away and 1 Hf is now 3.39 Å away), and lies 1.5 Å off the site, and one Hf atom has moved 0.7 Å away from the defect's site.", "At a charge of +3, HSE06 leaves a force of 1.0 eV/Å, net of any in the perfect cell, on an atom, so that state might gain up to some tenths of an eV by relaxing.", "Much of the conduction-band bottom lies on Ce, whose 4f levels r²SCAN misplaces, so the defect's levels are less sure than usual.", "HSE06 often makes so wide a gap too narrow, by a few tenths of an eV or, in the widest, by over 2 eV, so levels may lie further from one edge or both than is given, and one just inside the true gap may be missed."]}, "run_times": {"this_property": ["Our DFT code, r²SCAN single point (24 atoms, 40 k-points): 22 s on 4 vCPUs (AMD EPYC 9R45).", "Our DFT code, HSE06 single point with band energies (24 atoms, 50 k-points, bands at 3 k-points): 9.1 min on 16 vCPUs (AMD EPYC).", "Our DFT code, r²SCAN single point with band energies (24 atoms, 64 k-points, bands at 4 k-points): 18 s on 16 vCPUs (AMD EPYC).", "Our DFT code, r²SCAN DFPT Γ-point phonons, permittivity and Born charges with their ground state (24 atoms, 50 k-points, 72-point k-mesh for the field's response in a reduced basis): 28 min on 16 vCPUs (AMD EPYC).", "pydefect, finite-size charge corrections, 29 runs: 2 to 3 s each on 4 vCPUs, summing to 69 s.", "Its runs, timed or not, include those on the perfect crystal, and the semilocal search for the defect's structures."]}}